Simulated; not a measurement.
{"material": "amorphous Nb₁O₁.₅₂N₀.₆₅ on Ge", "family": "amorphous insulators on silicon, germanium and other cubic channels", "design": {"channel": "Ge", "host": "Nb", "guest": null, "share": 0.1, "nitrogen": 0.3}, "what": "one periodic stack of amorphous Nb₁O₁.₅₂N₀.₆₅ and Ge(001), with two interfaces", "formula": "Nb40Ge88N30O71", "method": "A stack is periodic, with two abrupt interfaces on Ge(001), and has no native oxide, interlayer, hydrogen or fixed charge. The insulator has just enough extra anions to take the electrons of the faces' cut bonds. The insulator was melted and quenched between the faces by the learned potential PET-MAD, with every mass set to 25 u, under restraints that keep the channel whole, its back bonds free of anions, the anions apart and the film unpolarised. Then r²SCAN relaxed it for up to about eight steps at one k-point, with the channel's inner planes held, and lined up the two sides by the potentials at their atoms. The insulator's edges are medians over 6 cells of the glass alone, which PET-MAD quenched and r²SCAN relaxed. They are from PBE0 with 1/ε∞ of exact exchange, in one snapshot of PET-MAD's zero-point and 300 K vibrations. The channel's edges are HSE06's at r²SCAN's lattice, with the valence edge raised as spin–orbit coupling raises r²SCAN's. The code is our DFT code, but for the channel's lattice and spin–orbit shift and the glass's ε∞, which are VASP's.", "check_against_measurements": {"summary": "This method failed its check, against internal photoemission from one group on 12 channels and photoemission from seven groups on silicon. Between channels, a change in the insulator's conduction edge over the channel's valence edge was 0.68 eV off (root mean square), where 0.5 was allowed and predicting no change gives 0.70. A change of insulator was 0.69 eV off for electrons, against 0.64, and 0.87 for holes, against 0.92. Without silica, both were about twice as far off as predicting no change. Against internal photoemission, the conduction edges of insulators other than silica lay 0.5 eV too low on silicon, on average, and 0.5 eV too high on germanium. Barriers for holes were 0.7 eV too high on average, and Al₂O₃'s and HfO₂'s on silicon 0.9 to 2.3 eV too high. Nine of the alloy channels weren't compared, SiGe among them. The channel's gap, which the barrier for electrons subtracts, is unchecked, as are the density, the permittivity and the bonds.", "properties": {}}, "caveats": ["The potential feels no long-range field, and it sets where the ions near the interface end up, and so the interface's dipole. Melting eight pairs again in r²SCAN moved their mean barriers by up to 0.7 eV, and the standard errors leave that out.", "A stack has a gap if r²SCAN gives it over 0.3 eV at its one k-point. The others are averaged in, and the mean is unsound if they are the majority.", "By our own rule, a cell is partly crystallised if its cations' strongest Bragg peak is over half a perfect crystal's. Glassy ones have 0.15 to 0.4 of it, and some lie between.", "The hybrid's gaps of these glasses can miss those of real films by about 2 eV either way. Silica's is 9.9 eV against a measured 8.9 (Afanas'ev and Stesmans, 2000)."], "this_stack": {"electron_barrier_ev": 0.702, "hole_barrier_ev": 2.284, "r2scan_gap_at_one_k_point_ev": 0.697}, "mean_of_all_stacks": {"electron_barrier_ev": 0.713, "hole_barrier_ev": 2.273, "percent_with_a_gap": 90.0}, "partly_crystallised": false, "strongest_bragg_peak_of_the_cations": 0.322, "mean_atom_of_the_channel_faces": {"bonds_to_insulator_anions": 1.938, "bonds_to_insulator_cations": 0.062, "bonds_along_the_face": 0.125, "share_with_under_four_bonds": 0.0}, "largest_force_left_ev_angstrom": 0.563, "quench_ps": 14.1, "structure_from_learned_potential": {"lattice_angstrom": [[11.361, 0.0, 0.0], [0.0, 11.361, 0.0], [0.0, 0.0, 35.179]], "sites_fractional": [["Ge", 0.9747, 0.9777, 0.4087], ["Ge", 0.2591, 0.2497, 0.4043], ["Ge", 0.9633, 0.4808, 0.4008], ["Ge", 0.2662, 0.7675, 0.4147], ["Ge", 0.4766, 0.9817, 0.4011], ["Ge", 0.761, 0.2728, 0.4076], ["Ge", 0.5715, 0.5451, 0.4073], ["Ge", 0.7663, 0.7552, 0.3988], ["Ge", 0.1238, 0.376, 0.3664], ["Ge", 0.3772, 0.1275, 0.3611], ["Ge", 0.1277, 0.8718, 0.369], ["Ge", 0.3845, 0.6285, 0.3724], ["Ge", 0.6321, 0.3829, 0.3625], ["Ge", 0.8759, 0.1286, 0.3677], ["Ge", 0.6262, 0.8758, 0.3634], ["Ge", 0.8792, 0.6259, 0.3573], ["Ge", 0.0019, 0.2487, 0.3249], ["Ge", 0.2463, 0.9988, 0.3246], ["Ge", 0.0088, 0.7554, 0.3231], ["Ge", 0.2547, 0.5043, 0.3273], ["Ge", 0.5039, 0.2547, 0.3232], ["Ge", 0.7517, 0.0051, 0.3248], ["Ge", 0.498, 0.7484, 0.3248], ["Ge", 0.7517, 0.5012, 0.3202], ["Ge", 0.125, 0.125, 0.2826], ["Ge", 0.375, 0.375, 0.2826], ["Ge", 0.125, 0.625, 0.2826], ["Ge", 0.375, 0.875, 0.2826], ["Ge", 0.625, 0.125, 0.2826], ["Ge", 0.875, 0.375, 0.2826], ["Ge", 0.625, 0.625, 0.2826], ["Ge", 0.875, 0.875, 0.2826], ["Ge", 0.0, 0.0, 0.2422], ["Ge", 0.25, 0.25, 0.2422], ["Ge", 0.0, 0.5, 0.2422], ["Ge", 0.25, 0.75, 0.2422], ["Ge", 0.5, 0.0, 0.2422], ["Ge", 0.75, 0.25, 0.2422], ["Ge", 0.5, 0.5, 0.2422], ["Ge", 0.75, 0.75, 0.2422], ["Ge", 0.125, 0.375, 0.2018], ["Ge", 0.375, 0.125, 0.2018], ["Ge", 0.125, 0.875, 0.2018], ["Ge", 0.375, 0.625, 0.2018], ["Ge", 0.625, 0.375, 0.2018], ["Ge", 0.875, 0.125, 0.2018], ["Ge", 0.625, 0.875, 0.2018], ["Ge", 0.875, 0.625, 0.2018], ["Ge", 0.0, 0.25, 0.1615], ["Ge", 0.25, 0.0, 0.1615], ["Ge", 0.0, 0.75, 0.1615], ["Ge", 0.25, 0.5, 0.1615], ["Ge", 0.5, 0.25, 0.1615], ["Ge", 0.75, 0.0, 0.1615], ["Ge", 0.5, 0.75, 0.1615], ["Ge", 0.75, 0.5, 0.1615], ["Ge", 0.125, 0.125, 0.1211], ["Ge", 0.375, 0.375, 0.1211], ["Ge", 0.125, 0.625, 0.1211], ["Ge", 0.375, 0.875, 0.1211], ["Ge", 0.625, 0.125, 0.1211], ["Ge", 0.875, 0.375, 0.1211], ["Ge", 0.625, 0.625, 0.1211], ["Ge", 0.875, 0.875, 0.1211], ["Ge", 0.9958, 0.9997, 0.0824], ["Ge", 0.2513, 0.2573, 0.0813], ["Ge", 0.0049, 0.4998, 0.0819], ["Ge", 0.2419, 0.7611, 0.0798], ["Ge", 0.4991, 0.997, 0.0821], ["Ge", 0.7431, 0.2576, 0.0828], ["Ge", 0.4977, 0.5004, 0.0778], ["Ge", 0.7517, 0.7504, 0.0775], ["Ge", 0.14, 0.3944, 0.0404], ["Ge", 0.3757, 0.1256, 0.044], ["Ge", 0.0999, 0.8725, 0.0377], ["Ge", 0.362, 0.6285, 0.0404], ["Ge", 0.6289, 0.3713, 0.0367], ["Ge", 0.867, 0.1288, 0.0465], ["Ge", 0.619, 0.8798, 0.0382], ["Ge", 0.8873, 0.6201, 0.0395], ["Ge", 0.0041, 0.2538, 0.0125], ["Ge", 0.2049, 0.0459, 0.0082], ["Ge", 0.0074, 0.6944, 0.984], ["Ge", 0.2084, 0.559, 0.9901], ["Ge", 0.5386, 0.1967, 0.0032], ["Ge", 0.723, 0.039, 0.0026], ["Ge", 0.4959, 0.7444, 0.9985], ["Ge", 0.7999, 0.457, 0.9997], ["Nb", 0.3247, 0.636, 0.7707], ["O", 0.1802, 0.6911, 0.6192], ["N", 0.4346, 0.5437, 0.7443], ["O", 0.8926, 0.7582, 0.9552], ["N", 0.2051, 0.7198, 0.4614], ["O", 0.1699, 0.1704, 0.8633], ["N", 0.9802, 0.5789, 0.5766], ["O", 0.1255, 0.7573, 0.5344], ["N", 0.1692, 0.8674, 0.6767], ["O", 0.8562, 0.8688, 0.4216], ["O", 0.8285, 0.3728, 0.8959], ["Nb", 0.8956, 0.6902, 0.7607], ["Nb", 0.1689, 0.8877, 0.726], ["O", 0.9738, 0.5858, 0.8064], ["O", 0.3862, 0.591, 0.8243], ["N", 0.9942, 0.0164, 0.4594], ["O", 0.4885, 0.0441, 0.5141], ["O", 0.445, 0.237, 0.9638], ["Nb", 0.6434, 0.3669, 0.6475], ["N", 0.8112, 0.0175, 0.7735], ["Nb", 0.343, 0.4694, 0.8631], ["N", 0.9572, 0.0872, 0.8305], ["O", 0.0108, 0.4099, 0.7491], ["O", 0.1428, 0.7343, 0.8438], ["O", 0.5953, 0.4081, 0.9549], ["N", 0.6969, 0.6411, 0.4304], ["O", 0.5568, 0.2834, 0.5029], ["Nb", 0.0126, 0.2178, 0.8742], ["O", 0.844, 0.0024, 0.6856], ["O", 0.5025, 0.0525, 0.4464], ["Nb", 0.2086, 0.3268, 0.5251], ["O", 0.002, 0.1694, 0.5182], ["O", 0.5588, 0.1131, 0.74], ["O", 0.6732, 0.8773, 0.8247], ["Nb", 0.6802, 0.3397, 0.546], ["N", 0.9253, 0.7624, 0.4888], ["O", 0.7054, 0.1939, 0.4472], ["N", 0.0544, 0.537, 0.9676], ["O", 0.2706, 0.5405, 0.6822], ["O", 0.3325, 0.4893, 0.9674], ["N", 0.7989, 0.5188, 0.9512], ["Nb", 0.9964, 0.1385, 0.7782], ["O", 0.6852, 0.4797, 0.5144], ["N", 0.7135, 0.1585, 0.5363], ["O", 0.3559, 0.2796, 0.7266], ["Nb", 0.4536, 0.394, 0.4744], ["Nb", 0.969, 0.4568, 0.5439], ["O", 0.0706, 0.9107, 0.9431], ["Nb", 0.1411, 0.6445, 0.5699], ["N", 0.8764, 0.2362, 0.757], ["O", 0.9022, 0.5232, 0.4955], ["N", 0.6259, 0.685, 0.9755], ["Nb", 0.9266, 0.9573, 0.9249], ["O", 0.3016, 0.6066, 0.5525], ["Nb", 0.754, 0.5102, 0.4648], ["O", 0.1034, 0.1527, 0.9896], ["O", 0.781, 0.793, 0.7435], ["Nb", 0.8425, 0.9602, 0.8311], ["N", 0.5998, 0.4374, 0.4468], ["O", 0.3998, 0.7965, 0.9616], ["Nb", 0.3243, 0.7422, 0.8536], ["N", 0.1716, 0.7229, 0.9776], ["Nb", 0.6829, 0.4392, 0.9094], ["N", 0.5043, 0.4173, 0.6704], ["Nb", 0.1237, 0.1238, 0.4813], ["O", 0.7132, 0.9707, 0.4826], ["N", 0.0084, 0.785, 0.7377], ["Nb", 0.8773, 0.1514, 0.554], ["O", 0.4952, 0.4718, 0.8951], ["O", 0.2772, 0.0012, 0.9654], ["O", 0.8095, 0.9897, 0.9635], ["O", 0.3027, 0.0098, 0.733], ["O", 0.4012, 0.7515, 0.6555], ["Nb", 0.9594, 0.4732, 0.9245], ["O", 0.4755, 0.797, 0.8679], ["Nb", 0.0631, 0.438, 0.7972], ["Nb", 0.3975, 0.1333, 0.7475], ["O", 0.9009, 0.3369, 0.9836], ["O", 0.6881, 0.5976, 0.8937], ["N", 0.9002, 0.1287, 0.6074], ["Nb", 0.3925, 0.9511, 0.4819], ["O", 0.1749, 0.1419, 0.4286], ["O", 0.1202, 0.5334, 0.5143], ["Nb", 0.4278, 0.3861, 0.9399], ["O", 0.3266, 0.7889, 0.8027], ["N", 0.6241, 0.3794, 0.5936], ["O", 0.8896, 0.7925, 0.8105], ["N", 0.0402, 0.0121, 0.7426], ["Nb", 0.605, 0.9054, 0.8697], ["O", 0.8884, 0.9805, 0.5361], ["Nb", 0.3852, 0.4423, 0.7053], ["O", 0.427, 0.3183, 0.8376], ["Nb", 0.0485, 0.6559, 0.4807], ["O", 0.4151, 0.8054, 0.5062], ["O", 0.056, 0.3456, 0.9073], ["N", 0.8439, 0.4028, 0.4279], ["N", 0.8506, 0.3341, 0.5558], ["O", 0.265, 0.8498, 0.8937], ["O", 0.8432, 0.5463, 0.7373], ["O", 0.2279, 0.1678, 0.5276], ["Nb", 0.6282, 0.115, 0.4899], ["O", 0.7584, 0.015, 0.8728], ["Nb", 0.7133, 0.1726, 0.764], ["O", 0.6961, 0.3243, 0.7343], ["O", 0.025, 0.5855, 0.4327], ["O", 0.3131, 0.3496, 0.9036], ["O", 0.5159, 0.0511, 0.8687], ["Nb", 0.2618, 0.7121, 0.6675], ["N", 0.4102, 0.5586, 0.4759], ["O", 0.1062, 0.3701, 0.5646], ["O", 0.3609, 0.3812, 0.5225], ["N", 0.9584, 0.1107, 0.9103], ["O", 0.6884, 0.2022, 0.655], ["Nb", 0.8889, 0.9309, 0.7322], ["O", 0.9314, 0.8622, 0.8756], ["N", 0.9658, 0.6004, 0.89], ["Nb", 0.8757, 0.9187, 0.4877], ["O", 0.2365, 0.9929, 0.4864], ["O", 0.1374, 0.3025, 0.4777], ["N", 0.1492, 0.224, 0.7832], ["Nb", 0.2478, 0.8508, 0.9458], ["Nb", 0.5478, 0.2053, 0.8493], ["O", 0.2682, 0.7425, 0.7295], ["O", 0.1922, 0.5483, 0.7747], ["O", 0.2868, 0.605, 0.8876], ["Nb", 0.2546, 0.2417, 0.8228], ["Nb", 0.9889, 0.7086, 0.8508], ["N", 0.3777, 0.8801, 0.4272], ["O", 0.3591, 0.3193, 0.4376], ["Nb", 0.3221, 0.6652, 0.5023], ["O", 0.7738, 0.4355, 0.6718], ["O", 0.9796, 0.336, 0.8296], ["Nb", 0.7357, 0.6916, 0.9384], ["O", 0.9211, 0.2668, 0.6825], ["O", 0.6848, 0.8332, 0.9109], ["N", 0.6674, 0.2069, 0.8125], ["Nb", 0.848, 0.3816, 0.7212], ["Nb", 0.8453, 0.1469, 0.6562], ["O", 0.6132, 0.2797, 0.8896], ["O", 0.3871, 0.1377, 0.8005], ["N", 0.2138, 0.4061, 0.8319]]}, "structure_after_r2scan": {"lattice_angstrom": [[11.361, 0.0, 0.0], [0.0, 11.361, 0.0], [0.0, 0.0, 35.179]], "sites_fractional": [["Ge", 0.9775, 0.9774, 0.4065], ["Ge", 0.2523, 0.2459, 0.4021], ["Ge", 0.9613, 0.4814, 0.3992], ["Ge", 0.2664, 0.7654, 0.4142], ["Ge", 0.4692, 0.9794, 0.4016], ["Ge", 0.7626, 0.2706, 0.4051], ["Ge", 0.5673, 0.5406, 0.4042], ["Ge", 0.764, 0.7561, 0.3974], ["Ge", 0.1223, 0.3765, 0.3658], ["Ge", 0.3724, 0.124, 0.3607], ["Ge", 0.1271, 0.8681, 0.3686], ["Ge", 0.384, 0.6316, 0.3718], ["Ge", 0.6294, 0.3782, 0.3614], ["Ge", 0.8789, 0.1284, 0.3665], ["Ge", 0.6228, 0.879, 0.364], ["Ge", 0.8757, 0.6252, 0.3564], ["Ge", 0.0025, 0.2491, 0.3237], ["Ge", 0.2445, 0.9955, 0.3235], ["Ge", 0.0074, 0.7535, 0.3223], ["Ge", 0.2548, 0.504, 0.3267], ["Ge", 0.5004, 0.2511, 0.3225], ["Ge", 0.7513, 0.0052, 0.3243], ["Ge", 0.4989, 0.7498, 0.3243], ["Ge", 0.7491, 0.4983, 0.3196], ["Ge", 0.125, 0.125, 0.2826], ["Ge", 0.375, 0.375, 0.2826], ["Ge", 0.125, 0.625, 0.2826], ["Ge", 0.375, 0.875, 0.2826], ["Ge", 0.625, 0.125, 0.2826], ["Ge", 0.875, 0.375, 0.2826], ["Ge", 0.625, 0.625, 0.2826], ["Ge", 0.875, 0.875, 0.2826], ["Ge", 0.0, 0.0, 0.2422], ["Ge", 0.25, 0.25, 0.2422], ["Ge", 0.0, 0.5, 0.2422], ["Ge", 0.25, 0.75, 0.2422], ["Ge", 0.5, 0.0, 0.2422], ["Ge", 0.75, 0.25, 0.2422], ["Ge", 0.5, 0.5, 0.2422], ["Ge", 0.75, 0.75, 0.2422], ["Ge", 0.125, 0.375, 0.2018], ["Ge", 0.375, 0.125, 0.2018], ["Ge", 0.125, 0.875, 0.2018], ["Ge", 0.375, 0.625, 0.2018], ["Ge", 0.625, 0.375, 0.2018], ["Ge", 0.875, 0.125, 0.2018], ["Ge", 0.625, 0.875, 0.2018], ["Ge", 0.875, 0.625, 0.2018], ["Ge", 0.0, 0.25, 0.1615], ["Ge", 0.25, 0.0, 0.1615], ["Ge", 0.0, 0.75, 0.1615], ["Ge", 0.25, 0.5, 0.1615], ["Ge", 0.5, 0.25, 0.1615], ["Ge", 0.75, 0.0, 0.1615], ["Ge", 0.5, 0.75, 0.1615], ["Ge", 0.75, 0.5, 0.1615], ["Ge", 0.125, 0.125, 0.1211], ["Ge", 0.375, 0.375, 0.1211], ["Ge", 0.125, 0.625, 0.1211], ["Ge", 0.375, 0.875, 0.1211], ["Ge", 0.625, 0.125, 0.1211], ["Ge", 0.875, 0.375, 0.1211], ["Ge", 0.625, 0.625, 0.1211], ["Ge", 0.875, 0.875, 0.1211], ["Ge", 0.9993, 0.99, 0.0784], ["Ge", 0.2544, 0.2526, 0.082], ["Ge", 0.0, 0.5024, 0.0826], ["Ge", 0.2511, 0.7539, 0.0799], ["Ge", 0.4979, 0.9958, 0.081], ["Ge", 0.7465, 0.2521, 0.082], ["Ge", 0.4968, 0.4971, 0.0768], ["Ge", 0.7466, 0.7495, 0.0775], ["Ge", 0.1265, 0.3783, 0.0445], ["Ge", 0.3803, 0.1303, 0.0418], ["Ge", 0.1383, 0.8769, 0.0338], ["Ge", 0.3573, 0.6204, 0.0372], ["Ge", 0.6284, 0.3644, 0.0354], ["Ge", 0.8609, 0.1154, 0.0439], ["Ge", 0.6115, 0.8722, 0.0362], ["Ge", 0.8784, 0.6165, 0.0398], ["Ge", 0.9958, 0.246, 0.0127], ["Ge", 0.2158, 0.0602, 0.0019], ["Ge", 0.9944, 0.6835, 0.9852], ["Ge", 0.2016, 0.515, 0.9961], ["Ge", 0.5455, 0.1905, 0.0015], ["Ge", 0.715, 0.0299, 0.0001], ["Ge", 0.4793, 0.7443, 0.996], ["Ge", 0.7959, 0.454, 0.9995], ["Nb", 0.3279, 0.6146, 0.7709], ["O", 0.1855, 0.6395, 0.6177], ["N", 0.4365, 0.5222, 0.7449], ["O", 0.8776, 0.7435, 0.9563], ["N", 0.2055, 0.709, 0.4596], ["O", 0.1687, 0.1451, 0.8606], ["N", 0.9617, 0.5884, 0.5703], ["O", 0.1479, 0.704, 0.5299], ["N", 0.1737, 0.8344, 0.6721], ["O", 0.8588, 0.868, 0.4197], ["O", 0.8287, 0.3677, 0.8963], ["Nb", 0.8995, 0.6661, 0.7547], ["Nb", 0.1709, 0.8608, 0.7213], ["O", 0.9715, 0.5645, 0.8026], ["O", 0.3832, 0.5679, 0.8247], ["N", 0.0013, 0.0169, 0.4565], ["O", 0.4959, 0.0309, 0.5136], ["O", 0.451, 0.2111, 0.9604], ["Nb", 0.6423, 0.3446, 0.6448], ["N", 0.8097, 0.9934, 0.7664], ["Nb", 0.3372, 0.4429, 0.8618], ["N", 0.9603, 0.0608, 0.8236], ["O", 0.0178, 0.3844, 0.7464], ["O", 0.1408, 0.7088, 0.8416], ["O", 0.5931, 0.3866, 0.9525], ["N", 0.6905, 0.6399, 0.4277], ["O", 0.5637, 0.269, 0.4982], ["Nb", 0.0165, 0.2086, 0.8702], ["O", 0.8502, 0.9798, 0.6799], ["O", 0.4996, 0.0495, 0.4466], ["Nb", 0.2066, 0.3557, 0.5233], ["O", 0.9738, 0.1986, 0.5049], ["O", 0.5593, 0.0851, 0.7344], ["O", 0.6701, 0.8534, 0.821], ["Nb", 0.6713, 0.3298, 0.5437], ["N", 0.9332, 0.7645, 0.4884], ["O", 0.7082, 0.1836, 0.4433], ["N", 0.0663, 0.5467, 0.9651], ["O", 0.2704, 0.5098, 0.6827], ["O", 0.3242, 0.448, 0.9705], ["N", 0.7944, 0.5117, 0.9505], ["Nb", 0.9992, 0.1129, 0.7718], ["O", 0.6753, 0.4677, 0.5129], ["N", 0.7163, 0.1497, 0.5343], ["O", 0.3581, 0.2551, 0.726], ["Nb", 0.4483, 0.385, 0.4708], ["Nb", 0.9433, 0.4592, 0.5402], ["O", 0.0445, 0.9086, 0.9337], ["Nb", 0.1341, 0.5902, 0.5708], ["N", 0.8789, 0.2115, 0.7497], ["O", 0.8793, 0.536, 0.4938], ["N", 0.6014, 0.685, 0.9684], ["Nb", 0.8949, 0.9532, 0.9159], ["O", 0.2819, 0.5351, 0.5434], ["Nb", 0.7433, 0.5074, 0.4612], ["O", 0.1009, 0.1574, 0.9874], ["O", 0.7848, 0.7674, 0.7361], ["Nb", 0.8456, 0.9392, 0.8237], ["N", 0.5951, 0.4325, 0.444], ["O", 0.3629, 0.8035, 0.9668], ["Nb", 0.3208, 0.7185, 0.8552], ["N", 0.1266, 0.7733, 0.9919], ["Nb", 0.6776, 0.425, 0.9077], ["N", 0.5057, 0.3912, 0.6709], ["Nb", 0.1169, 0.1417, 0.4811], ["O", 0.7209, 0.9667, 0.4808], ["N", 0.015, 0.7573, 0.7327], ["Nb", 0.8781, 0.155, 0.5492], ["O", 0.488, 0.4478, 0.8939], ["O", 0.2572, 0.0157, 0.9547], ["O", 0.7926, 0.9926, 0.9578], ["O", 0.3035, 0.9841, 0.7289], ["O", 0.4037, 0.7164, 0.6538], ["Nb", 0.958, 0.4629, 0.9235], ["O", 0.4709, 0.7824, 0.8697], ["Nb", 0.0635, 0.4192, 0.7942], ["Nb", 0.3993, 0.1055, 0.744], ["O", 0.9069, 0.3423, 0.9829], ["O", 0.6798, 0.5827, 0.8916], ["N", 0.9058, 0.1189, 0.6023], ["Nb", 0.3875, 0.9494, 0.4839], ["O", 0.1673, 0.1413, 0.4271], ["O", 0.0867, 0.4937, 0.5051], ["Nb", 0.4221, 0.3606, 0.9389], ["O", 0.3294, 0.7667, 0.8044], ["N", 0.6112, 0.3618, 0.5917], ["O", 0.8935, 0.7733, 0.8037], ["N", 0.0423, 0.9865, 0.7371], ["Nb", 0.6064, 0.884, 0.8662], ["O", 0.9139, 0.9887, 0.5315], ["Nb", 0.3879, 0.4168, 0.706], ["O", 0.4234, 0.2942, 0.8355], ["Nb", 0.0451, 0.6504, 0.4799], ["O", 0.3971, 0.7988, 0.5083], ["O", 0.0523, 0.3352, 0.9048], ["N", 0.8405, 0.4031, 0.4259], ["N", 0.8419, 0.3312, 0.5566], ["O", 0.2491, 0.8175, 0.8967], ["O", 0.852, 0.5202, 0.7312], ["O", 0.1779, 0.2001, 0.5342], ["Nb", 0.6293, 0.1094, 0.4862], ["O", 0.767, 0.9952, 0.8675], ["Nb", 0.7121, 0.1518, 0.7561], ["O", 0.6977, 0.2997, 0.7264], ["O", 0.0158, 0.5898, 0.4309], ["O", 0.3075, 0.3249, 0.9027], ["O", 0.5288, 0.0346, 0.8643], ["Nb", 0.2648, 0.6784, 0.6664], ["N", 0.3969, 0.5446, 0.4747], ["O", 0.1035, 0.4104, 0.5674], ["O", 0.3687, 0.3398, 0.5176], ["N", 0.9402, 0.1049, 0.9026], ["O", 0.694, 0.1815, 0.6499], ["Nb", 0.8878, 0.9066, 0.7263], ["O", 0.9287, 0.8414, 0.869], ["N", 0.9589, 0.5828, 0.887], ["Nb", 0.8841, 0.9219, 0.4849], ["O", 0.2438, 0.0218, 0.4911], ["O", 0.1625, 0.3072, 0.4731], ["N", 0.1536, 0.1913, 0.7791], ["Nb", 0.2137, 0.8594, 0.9461], ["Nb", 0.5529, 0.1888, 0.8438], ["O", 0.2718, 0.7188, 0.728], ["O", 0.1947, 0.5257, 0.7732], ["O", 0.2813, 0.578, 0.8869], ["Nb", 0.2545, 0.2122, 0.8192], ["Nb", 0.9851, 0.6903, 0.8467], ["N", 0.3718, 0.8809, 0.4293], ["O", 0.3649, 0.3159, 0.4306], ["Nb", 0.3105, 0.6557, 0.5023], ["O", 0.7757, 0.4152, 0.6663], ["O", 0.9746, 0.3143, 0.826], ["Nb", 0.7261, 0.6779, 0.9367], ["O", 0.9284, 0.2506, 0.6763], ["O", 0.7042, 0.8229, 0.9058], ["N", 0.6633, 0.1901, 0.8039], ["Nb", 0.8537, 0.3569, 0.7151], ["Nb", 0.8514, 0.1279, 0.6508], ["O", 0.6246, 0.2698, 0.8816], ["O", 0.3915, 0.1123, 0.7973], ["N", 0.2124, 0.3777, 0.8287]]}, "definitions": "The barrier for holes is the channel's valence edge less the insulator's, and that for electrons is the insulator's conduction edge less the channel's. By our own rule, the glass's valence edge passes over one filled level for every 20 anions, which in oxides usually puts it 0.2 to 0.7 eV under the highest, and with nitrogen can put it further. Its conduction edge passes over up to as many empty levels that are spread over fewer than ten atoms.", "run_times": ["r²SCAN and HSE06 on the channel's crystal in our DFT code (8 atoms): 44 s on 16 vCPUs (Intel Xeon).", "melt, quench and vibrations of the glass with PET-MAD, 6 runs (102 atoms): 967 to 1,585 s each on 4 vCPUs (AMD EPYC, Intel Xeon).", "r²SCAN relaxation of the glass in our DFT code, 6 runs (102 atoms): 136 to 446 s each on 16 vCPUs (AMD EPYC).", "levels of the glass in our DFT code, once with HSE06 and twice with dielectric-dependent PBE0, 6 runs (102 atoms): 248 to 392 s each on 16 vCPUs (AMD EPYC).", "melt and quench of the insulator on the channel with PET-MAD, 10 runs (229 atoms): 573 to 1,327 s each on 16 vCPUs (AMD EPYC, Intel Xeon).", "r²SCAN relaxation of the stack in our DFT code, 10 runs (229 atoms): 248 to 500 s each on 16 vCPUs (AMD EPYC)."]}